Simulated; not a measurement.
{"formula": "FrVCl3", "space_group": "P6_3/mmc", "property": "refractive index and optical absorption", "method": {"name": "r²SCAN+U+rVV10 by independent particles, moved to HSE06's gap, without excitons, local fields, phonons or spin–orbit coupling", "program": "dft", "known_error": "We have no test on magnets, and in our tests on 54 other crystals with direct gaps over 1.2 eV, it missed the refractive index measured below the gap by 3% on average."}, "notes": ["In a magnet one shift for all transitions is crude, and those within an ion's own shell, which colour many such crystals, are missing.", "The onsets share the error of HSE06's gap. In our tests on 44 magnetic insulators of 3d metals, HSE06 missed the measured gap, mostly an edge of absorption, by 0.7 eV on average, and was usually too wide.", "The remaining notes are on the crystal's structure and ground state.", "Nearly all the compounds of Fr from which the hull is built are copies of like elements' compounds, so a missing competing phase is likelier than usual.", "In our tests on five chlorides and bromides, the gap in r²SCAN with a U was up to 1.5 eV too narrow.", "r²SCAN+U+rVV10 can choose the wrong magnetic order, or give one to a crystal that really has none."], "caution": "Some of these results are doubtful; see the notes after them.", "structure": {"cell": {"a": 7.288, "c": 6.029}, "sites": [["Fr", "2c", "1/3", "2/3", 0.25], ["V", "2a", 0, 0, 0], ["Cl", "6h", 0.8428, 0.6856, 0.25]], "relaxed_in": "r²SCAN+U+rVV10 (U = 1 eV on V)", "starting_structure": "a guess, made by putting other elements into another crystal's structure, with its cell estimated from like compounds, by learned potentials and a fit to DFT's volumes"}, "values": {"refractive_index_at_long_wavelengths": 1.78, "electronic_permittivity": 3.16, "refractive_index_at_589_nm": 1.8, "refractive_index_at_589_nm_by_polarisation": {"across c": 1.78, "along c": 1.84}, "birefringence_at_long_wavelengths": 0.05, "birefringence_at_589_nm": 0.058, "abbe_number": 43, "onset_of_direct_absorption_at_1_per_μm_eV": 4.57, "onset_above_band_gap_eV": 0.2, "onset_of_direct_absorption_at_10_per_μm_eV": 5.31, "direct_absorption_at_589_nm_per_μm": 0, "efficiency_of_an_ideal_solar_cell_0.5_μm_thick_by_direct_absorption_percent": 0.0}, "ground_state": {"method": "r²SCAN+U+rVV10", "program": "dft", "energy_above_hull_meV_per_atom": 0, "magnetic_order": "antiferromagnetic"}, "notes_on_the_results": {"notes": ["Every transition is moved up by 1.10 eV, which makes the least direct gap 4.44 eV, as in HSE06. The band gap in HSE06 is 4.37 eV, and without phonons nothing is absorbed between the two.", "The transition across r²SCAN+U+rVV10's least direct gap is forbidden or nearly so: its Kane energy 2|p|²/m is under 0.01 eV. The first transition at that point whose mean Kane energy is 1 eV or more lies 2.52 eV higher.", "The polarisations' onsets lie close together: their spread, from where one reaches 1 per μm to where all do, is 0.03 eV.", "Up to 11 eV, the mean ε₂, smoothed by 0.1 eV, has 5 peaks, of which the lowest in energy and the most prominent are 0.14 at 4.7 eV, 1.2 at 5.4 eV, 2.0 at 7.2 eV and 4.9 at 8.4 eV.", "The order of its spins splits polarisations that the given structure makes alike, so the spread of the onsets is unsure, and the birefringence may owe something to that order."]}, "run_times": {"this_property": ["HSE06 single point with band energies (20 atoms, 8 k-points, bands at 4 k-points, spin-polarised): 56 s on 32 vCPUs (Intel Xeon).", "r²SCAN+U+rVV10 single point with independent-particle optics, 2 runs (20 atoms, 90 k-points, spin-polarised): 50 s (1 k-point for the optics, 63 empty bands) and 25 min (119 empty bands, k·p interpolation between the k-points) on 16 vCPUs (Intel Xeon).", "Together these used 7.5 vCPU-hours."]}}